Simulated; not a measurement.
{"series": "Core levels after adsorption of AlCl3 on Si₀.₅Ge₀.₅(100)", "what_changes": "how the surface is ended", "about": "These values are gathered from the members' own records, and the series may have further members that aren't given here. A pair of members is compared in the methods that have both. The methods disagree on it if two put it in opposite orders, each by more than any stated margin, and it's otherwise too close to tell if one is within that margin. Signs are counted likewise. A percentage is null where the mean size is within the margin. Agreement between methods doesn't show that they're right.", "quantities": [{"quantity": "Al 2p3/2 binding energy from the clean face's vacuum level, in eV", "methods_and_checks": ["Plane-wave PAW DFT in VASP 6.6.1, as the difference of total energies with and without a core hole, corrected on a surface for the hole's periodic images. Each functional takes the same structure, which r²SCAN+rVV10 in our DFT code relaxed, mostly from a learned potential's proposal. Each element's binding energies are tied to one measured line, so the functionals' agreement on their size shows little, and it's their changes between members that test them. The runs have a frozen core, and on our test molecules r²SCAN's 2p shifts of Al, Si, P and S were on average 6 to 7% larger than all-electron PySCF's, by up to 0.6 eV, and some metals' were off by as large a share or more. A small shift whose initial- and final-state parts nearly cancel can be off by a larger one. A member with unlike atoms of an element gives the sort that its note names. Unless the quantity names an element, that atom can be of another element from one member to the next, as the one that binds comes first. Outside metals each face has its own zero, its vacuum level, so a change of binding energy between faces includes that of their potentials, and spectra wouldn't show it as it stands. Members can differ in their site and coverage, and their own records have the known errors."], "members": [{"member": "bare Si₀.₅Ge₀.₅(100), with buckled dimers (p(2×2))", "note": "2p3/2 of Al in AlCl3, bonded to 3 Cl, and to Ge of the surface; its sort is unchecked against measurements", "r²SCAN": 79.42, "HSE06": 79.36, "PBEsol": 79.16}, {"member": "Si₀.₅Ge₀.₅(100)-(2×1), with one H on each dimer atom", "note": "2p3/2 of Al in AlCl3, bonded to H and 3 Cl; its sort is unchecked against measurements", "r²SCAN": 79.64, "HSE06": 79.62, "PBEsol": 79.36}, {"member": "Si₀.₅Ge₀.₅(100), with OH on each dimer's Si and H on its Ge, on alternate sides of the row", "note": "2p3/2 of Al in AlCl3, bonded to 3 Cl, and to O of the surface; its sort is unchecked against measurements", "r²SCAN": 79.94, "HSE06": 79.9, "PBEsol": 79.66}], "agreement": {"margin": 0.1, "all methods": {"on_each_member's_sign": {"agree": 3, "disagree": 0}, "on_each_pair's_order": {"agree": 3, "disagree": 0}}, "HSE06 against r²SCAN": {"on_each_member's_sign": {"agree": 3, "disagree": 0}, "on_each_pair's_order": {"agree": 3, "disagree": 0}, "mean_difference": -0.04, "mean_absolute_difference_as_percent_of_the_mean_size": 0.1, "mean_absolute_difference_in_changes_between_members_as_percent_of_their_mean_size": 7.7}, "PBEsol against r²SCAN": {"on_each_member's_sign": {"agree": 3, "disagree": 0}, "on_each_pair's_order": {"agree": 3, "disagree": 0}, "mean_difference": -0.273, "mean_absolute_difference_as_percent_of_the_mean_size": 0.3, "mean_absolute_difference_in_changes_between_members_as_percent_of_their_mean_size": 3.8}}}, {"quantity": "shift from free AlCl3's Al bonded to 3 Cl, in eV", "methods_and_checks": ["Plane-wave PAW DFT in VASP 6.6.1, as the difference of total energies with and without a core hole, corrected on a surface for the hole's periodic images. Each functional takes the same structure, which r²SCAN+rVV10 in our DFT code relaxed, mostly from a learned potential's proposal. Each element's binding energies are tied to one measured line, so the functionals' agreement on their size shows little, and it's their changes between members that test them. The runs have a frozen core, and on our test molecules r²SCAN's 2p shifts of Al, Si, P and S were on average 6 to 7% larger than all-electron PySCF's, by up to 0.6 eV, and some metals' were off by as large a share or more. A small shift whose initial- and final-state parts nearly cancel can be off by a larger one. A member with unlike atoms of an element gives the sort that its note names. Unless the quantity names an element, that atom can be of another element from one member to the next, as the one that binds comes first. Outside metals each face has its own zero, its vacuum level, so a change of binding energy between faces includes that of their potentials, and spectra wouldn't show it as it stands. Members can differ in their site and coverage, and their own records have the known errors."], "members": [{"member": "bare Si₀.₅Ge₀.₅(100), with buckled dimers (p(2×2))", "note": "2p3/2 of Al in AlCl3, bonded to 3 Cl, and to Ge of the surface; counted from free AlCl3's Al bonded to 3 Cl; its sort is unchecked against measurements", "r²SCAN": -3.22, "HSE06": -3.28, "PBEsol": -3.25}, {"member": "Si₀.₅Ge₀.₅(100)-(2×1), with one H on each dimer atom", "note": "2p3/2 of Al in AlCl3, bonded to H and 3 Cl; counted from free AlCl3's Al bonded to 3 Cl; its sort is unchecked against measurements", "r²SCAN": -3.0, "HSE06": -3.01, "PBEsol": -3.05}, {"member": "Si₀.₅Ge₀.₅(100), with OH on each dimer's Si and H on its Ge, on alternate sides of the row", "note": "2p3/2 of Al in AlCl3, bonded to 3 Cl, and to O of the surface; counted from free AlCl3's Al bonded to 3 Cl; its sort is unchecked against measurements", "r²SCAN": -2.7, "HSE06": -2.74, "PBEsol": -2.75}], "agreement": {"margin": 0.1, "all methods": {"on_each_member's_sign": {"agree": 3, "disagree": 0}, "on_each_pair's_order": {"agree": 3, "disagree": 0}}, "HSE06 against r²SCAN": {"on_each_member's_sign": {"agree": 3, "disagree": 0}, "on_each_pair's_order": {"agree": 3, "disagree": 0}, "mean_difference": -0.0367, "mean_absolute_difference_as_percent_of_the_mean_size": 1.2, "mean_absolute_difference_in_changes_between_members_as_percent_of_their_mean_size": 9.6}, "PBEsol against r²SCAN": {"on_each_member's_sign": {"agree": 3, "disagree": 0}, "on_each_pair's_order": {"agree": 3, "disagree": 0}, "mean_difference": -0.0433, "mean_absolute_difference_as_percent_of_the_mean_size": 1.5, "mean_absolute_difference_in_changes_between_members_as_percent_of_their_mean_size": 3.8}}}, {"quantity": "Cl 2p3/2 binding energy from the clean face's vacuum level, in eV", "methods_and_checks": ["Plane-wave PAW DFT in VASP 6.6.1, as the difference of total energies with and without a core hole, corrected on a surface for the hole's periodic images. Each functional takes the same structure, which r²SCAN+rVV10 in our DFT code relaxed, mostly from a learned potential's proposal. Each element's binding energies are tied to one measured line, so the functionals' agreement on their size shows little, and it's their changes between members that test them. The runs have a frozen core, and on our test molecules r²SCAN's 2p shifts of Al, Si, P and S were on average 6 to 7% larger than all-electron PySCF's, by up to 0.6 eV, and some metals' were off by as large a share or more. A small shift whose initial- and final-state parts nearly cancel can be off by a larger one. A member with unlike atoms of an element gives the sort that its note names. Unless the quantity names an element, that atom can be of another element from one member to the next, as the one that binds comes first. Outside metals each face has its own zero, its vacuum level, so a change of binding energy between faces includes that of their potentials, and spectra wouldn't show it as it stands. Members can differ in their site and coverage, and their own records have the known errors."], "members": [{"member": "bare Si₀.₅Ge₀.₅(100), with buckled dimers (p(2×2))", "note": "2p3/2 of Cl in AlCl3, bonded to Al, and to Si of the surface; its sort is unchecked against measurements", "r²SCAN": 204.64, "HSE06": 204.57, "PBEsol": 204.52}, {"member": "Si₀.₅Ge₀.₅(100)-(2×1), with one H on each dimer atom", "note": "2p3/2 of Cl in AlCl3, bonded to Al; its sort is unchecked against measurements", "r²SCAN": 203.83, "HSE06": 203.8, "PBEsol": 203.81}, {"member": "Si₀.₅Ge₀.₅(100), with OH on each dimer's Si and H on its Ge, on alternate sides of the row", "note": "2p3/2 of Cl in AlCl3, bonded to Al; its sort is unchecked against measurements", "r²SCAN": 203.84, "HSE06": 203.82, "PBEsol": 203.82}], "agreement": {"margin": 0.1, "all methods": {"on_each_member's_sign": {"agree": 3, "disagree": 0}, "on_each_pair's_order": {"agree": 2, "disagree": 0, "too_close_to_tell": 1}}, "HSE06 against r²SCAN": {"on_each_member's_sign": {"agree": 3, "disagree": 0}, "on_each_pair's_order": {"agree": 2, "disagree": 0, "too_close_to_tell": 1}, "mean_difference": -0.04, "mean_absolute_difference_as_percent_of_the_mean_size": 0.0, "mean_absolute_difference_in_changes_between_members_as_percent_of_their_mean_size": 6.2}, "PBEsol against r²SCAN": {"on_each_member's_sign": {"agree": 3, "disagree": 0}, "on_each_pair's_order": {"agree": 2, "disagree": 0, "too_close_to_tell": 1}, "mean_difference": -0.0533, "mean_absolute_difference_as_percent_of_the_mean_size": 0.0, "mean_absolute_difference_in_changes_between_members_as_percent_of_their_mean_size": 12.3}}}, {"quantity": "shift from free AlCl3's Cl bonded to Al, in eV", "methods_and_checks": ["Plane-wave PAW DFT in VASP 6.6.1, as the difference of total energies with and without a core hole, corrected on a surface for the hole's periodic images. Each functional takes the same structure, which r²SCAN+rVV10 in our DFT code relaxed, mostly from a learned potential's proposal. Each element's binding energies are tied to one measured line, so the functionals' agreement on their size shows little, and it's their changes between members that test them. The runs have a frozen core, and on our test molecules r²SCAN's 2p shifts of Al, Si, P and S were on average 6 to 7% larger than all-electron PySCF's, by up to 0.6 eV, and some metals' were off by as large a share or more. A small shift whose initial- and final-state parts nearly cancel can be off by a larger one. A member with unlike atoms of an element gives the sort that its note names. Unless the quantity names an element, that atom can be of another element from one member to the next, as the one that binds comes first. Outside metals each face has its own zero, its vacuum level, so a change of binding energy between faces includes that of their potentials, and spectra wouldn't show it as it stands. Members can differ in their site and coverage, and their own records have the known errors."], "members": [{"member": "bare Si₀.₅Ge₀.₅(100), with buckled dimers (p(2×2))", "note": "2p3/2 of Cl in AlCl3, bonded to Al, and to Si of the surface; counted from free AlCl3's Cl bonded to Al; its sort is unchecked against measurements", "r²SCAN": -1.79, "HSE06": -1.86, "PBEsol": -1.92}, {"member": "Si₀.₅Ge₀.₅(100)-(2×1), with one H on each dimer atom", "note": "2p3/2 of Cl in AlCl3, bonded to Al; counted from free AlCl3's Cl bonded to Al; its sort is unchecked against measurements", "r²SCAN": -2.6, "HSE06": -2.62, "PBEsol": -2.63}, {"member": "Si₀.₅Ge₀.₅(100), with OH on each dimer's Si and H on its Ge, on alternate sides of the row", "note": "2p3/2 of Cl in AlCl3, bonded to Al; counted from free AlCl3's Cl bonded to Al; its sort is unchecked against measurements", "r²SCAN": -2.59, "HSE06": -2.61, "PBEsol": -2.62}], "agreement": {"margin": 0.1, "all methods": {"on_each_member's_sign": {"agree": 3, "disagree": 0}, "on_each_pair's_order": {"agree": 2, "disagree": 0, "too_close_to_tell": 1}}, "HSE06 against r²SCAN": {"on_each_member's_sign": {"agree": 3, "disagree": 0}, "on_each_pair's_order": {"agree": 2, "disagree": 0, "too_close_to_tell": 1}, "mean_difference": -0.0367, "mean_absolute_difference_as_percent_of_the_mean_size": 1.6, "mean_absolute_difference_in_changes_between_members_as_percent_of_their_mean_size": 6.2}, "PBEsol against r²SCAN": {"on_each_member's_sign": {"agree": 3, "disagree": 0}, "on_each_pair's_order": {"agree": 2, "disagree": 0, "too_close_to_tell": 1}, "mean_difference": -0.0633, "mean_absolute_difference_as_percent_of_the_mean_size": 2.7, "mean_absolute_difference_in_changes_between_members_as_percent_of_their_mean_size": 12.3}}}]}